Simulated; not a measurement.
{"formula": "Li3MnTi2S6", "space_group": "C2/m", "property": "effective masses", "method": {"name": "r²SCAN without spin–orbit coupling or phonons, as the bare bands' conductivity masses, averaged over each edge's carriers at 300 K", "program": "The DFT code and BoltzTraP2 26.3.1", "known_error": "We have no test on magnets, whose masses depend strongly on the functional."}, "notes": ["A carrier's mass is the harmonic mean over directions.", "The distance to the next band is the least at one k-point, among the states within 0.1 eV of the edge.", "The moments are held in their order, which a real crystal may have lost at 300 K. Another order, even of nearly the same energy, can halve or double a heavy mass.", "The remaining notes are on the crystal's structure and ground state.", "r²SCAN can choose the wrong magnetic order, or give one to a crystal that really has none."], "caution": "Some of these results are doubtful; see the notes after them.", "structure": {"cell": {"a": 6.19, "b": 10.656, "c": 6.373, "beta": 108.6}, "sites": [["Li", "2a", 0, 0, 0], ["Li", "4g", 0, 0.3287, 0], ["Mn", "2d", 0, 0.5, 0.5], ["Ti", "4h", 0, 0.156, 0.5], ["S", "4i", 0.2384, 0, 0.7441], ["S", "8j", 0.2502, 0.3283, 0.7291]], "relaxed_in": "r²SCAN", "starting_structure": "a calculated one from the Alexandria database"}, "values": {"electron_mass_mₑ": 1.4, "electron_masses_by_direction_mₑ": {"at 2° from a": 0.63, "along b": 2.1, "at 2° from the normal to the ab plane": 11}, "electron_density_of_states_mass_mₑ": 3.6, "effective_density_of_conduction_states_at_300_K_per_cm3": 1.7e+20, "distance_to_the_next_conduction_band_of_its_spin_eV": 0.1, "hole_mass_mₑ": 2.5, "hole_masses_by_direction_mₑ": {"along b": 1.0, "at 8° from a": 6.4, "at 8° from the normal to the ab plane": 32}, "hole_density_of_states_mass_mₑ": 6.9, "effective_density_of_valence_states_at_300_K_per_cm3": 4.5e+20, "distance_to_the_next_valence_band_of_its_spin_eV": 0.34}, "ground_state": {"method": "r²SCAN", "program": "dft", "energy_above_hull_meV_per_atom": 9, "magnetic_order": "antiferromagnetic"}, "notes_on_the_results": {"notes": ["The gap of these bands, 0.22 eV, is well under HSE06's, 1.11, but HSE06 can overstate the gaps of such compounds, so either may be the nearer.", "The real crystal may be a metal, without these band edges.", "The magnetic cell is twice as large as the crystal's primitive cell. That folds the bands, so the next band can be the same one, brought from another wavevector.", "The remaining notes are on the crystal's structure and ground state.", "Calculated moments can open a gap as narrow as this crystal's in one that is really a metal, as r²SCAN's do in TaSe₂, though a real gap may also be wider."]}, "run_times": {"this_property": ["r²SCAN single point with band energies, 6 runs (24 atoms, 256 k-points, spin-polarised): from 25 s (bands at 1 k-point) to 2.1 min (bands at 320 k-points) on 16 vCPUs (Intel Xeon), summing to 7.4 min.", "BoltzTraP2, band interpolation and Boltzmann transport (24 atoms, 8 bands, 539 irreducible k-points): 5 s on 4 vCPUs (Intel Xeon).", "Together these used 2.0 vCPU-hours."]}}